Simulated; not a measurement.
{"formula": "RuPSe", "space_group": "P2_1/c", "property": "orbital make-up of the electronic states", "method": {"name": "r²SCAN, with Löwdin's projections of the states", "program": "our DFT code", "known_error": "In our tests on 61 crystals, our DFT code and VASP agreed within 0.05 eV on a centre and 1 point on a share nine times in ten, but another choice of orbitals often changes a share by 10 to 60% of itself, and typically moves a centre by 0.1 eV, or by 0.3 for an early metal's d and 0.7 for a metal's p."}, "notes": ["Our DFT code projects the states on free atoms' orbitals, made orthogonal by Löwdin's method, and our own script averages over energy, so counts and shares are approximate.", "A shell's centre is the mean energy of the middle 80% of its filled states, over all its element's atoms, and its marks are the means around their 10% and 90% points. Its count includes its share of the bonds, so a formally empty shell has one too.", "Energies are from the valence-band top, and states are counted down to −12 eV, or −17 for P 3p and Se 4p. A shell may have gaps between its marks, so its centre is a mean and needn't be a level. Weight in a distant band can pull a mark far out, and the centre too.", "The shares of the highest filled and the lowest empty state are means over any states that are degenerate with them. Those within 0.3 eV can differ, since a flatter band nearby can outweigh that state.", "The rest of the states lies in shells that aren't named, such as most elements' outer s, or in no orbital, as between the atoms. Most metals' empty p shells aren't projected on, so their neighbours' counts and shares take in part of that weight.", "These states are calculated without spin–orbit coupling, which would split Se 4p."], "caution": "The crystal's structure or ground state is in some doubt; see the notes after the results.", "structure": {"cell": {"a": 5.936, "b": 5.948, "c": 6.017, "beta": 112.02}, "sites": [["Ru", "4e", 0.2355, 0.0099, 0.2102], ["P", "4e", 0.3553, 0.1283, 0.6202], ["Se", "4e", 0.1657, 0.6235, 0.308]], "relaxed_in": "r²SCAN", "starting_structure": "a calculated one from the Materials Project"}, "values": {"filled_shells": {"Ru 4d": {"electrons_per_atom": 7.3, "centre_eV": -2.75, "lower_mark_eV": -5.9, "upper_mark_eV": -1.0}, "P 3p": {"electrons_per_atom": 3.3, "centre_eV": -3.79, "lower_mark_eV": -7.5, "upper_mark_eV": -1.2}, "Se 4p": {"electrons_per_atom": 4.1, "centre_eV": -4.64, "lower_mark_eV": -7.6, "upper_mark_eV": -1.5}}, "shares_within_0.3_eV_of_the_valence_band_top_percent": {"Ru 4d": 49, "P 3p": 24, "Se 4p": 19, "the rest": 7}, "shares_within_0.3_eV_of_the_conduction_band_bottom_percent": {"Ru 4d": 63, "Se 4p": 27, "P 3p": 6, "the rest": 4}, "shares_of_the_highest_filled_state_percent": {"Ru 4d": 42, "P 3p": 26, "Se 4p": 25, "the rest": 8}, "shares_of_the_lowest_empty_state_percent": {"Ru 4d": 70, "Se 4p": 24, "P 3p": 2, "the rest": 4}}, "ground_state": {"method": "r²SCAN", "program": "our DFT code", "energy_above_hull_meV_per_atom": 157, "magnetic_order": "none"}, "notes_on_the_results": {"notes": ["The remaining notes are on the crystal's structure and ground state.", "The crystal lies 157 meV per atom above another structure of this formula, one from our own calculations in space group P2_1/c too but with its atoms arranged differently.", "In r²SCAN, a gap as narrow as this crystal's is often half the real one, or less."]}, "run_times": {"this_property": ["Our DFT code, r²SCAN single point with density of states (12 atoms, 180 k-points, 10×10×10 k-mesh for the density of states): 28 s on 16 vCPUs (AMD EPYC)."]}}